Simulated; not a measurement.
{"material": "amorphous In₆₁Ga₂₆Sn₁₃ oxide", "nominal_atomic_percent": {"Ga": 10.14, "In": 23.78, "O": 61.01, "Sn": 5.07}, "how_its_cells_were_made": "The learned potential PET-MAD-S 1.6 cooled 6 melts of about 100 atoms (starting temperature 3200 to 3600 K) at 71 to 80 K/ps, with its pressure corrected to DFT's, to 45% of their starting temperature, and then to 300 K in a few ps. VASP, in r²SCAN+rVV10 without spin, then relaxed each glass's atoms and volume at 0 K. Springs kept the hot anions from pairing. So fast a quench leaves more disorder than a real glass has, and the composition may really crystallise or unmix.", "cell": "Number 2 of 5. One cell's values scatter about the glass's.", "atoms_in_the_cell": {"Ga": 10, "In": 24, "O": 61, "Sn": 5}, "structure": {"method": "A learned potential's quench, last relaxed in r²SCAN+rVV10 by our DFT code.", "cubic_cell_side_angstrom": 10.843, "positions_angstrom": {"Ga": [[5.16, 8.1, 3.86], [1.85, 3.25, 2.62], [6.52, 9.93, 8.73], [8.01, 1.99, 9.72], [4.86, 5.33, 2.22], [2.5, 2.33, 9.42], [0.44, 1.85, 4.9], [7.17, 10.45, 4.47], [8.43, 2.35, 5.19], [4.28, 2.42, 0.72]], "In": [[3.77, 3.78, 4.77], [6.52, 10.2, 1.04], [9.28, 9.62, 10.19], [3.11, 8.4, 1.28], [6.43, 2.48, 2.72], [7.07, 7.73, 6.56], [9.43, 10.19, 6.72], [9.79, 2.61, 2.01], [10.82, 6.07, 1.65], [2.36, 6.56, 3.86], [1.89, 9.56, 5.59], [2.56, 5.57, 9.86], [1.09, 5.21, 6.67], [7.15, 4.48, 10.8], [4.62, 0.98, 6.26], [3.88, 7.02, 6.96], [3.61, 10.31, 9.05], [0.97, 8.42, 8.53], [9.9, 10.05, 2.99], [7.19, 5.18, 4.78], [0.51, 1.24, 8.02], [4.02, 0.33, 3.06], [5.9, 4.26, 7.68], [7.76, 7.18, 1.86]], "O": [[7.6, 0.17, 9.97], [5.76, 1.04, 4.27], [7.95, 9.16, 7.87], [8.13, 2.54, 0.78], [1.85, 2.88, 4.5], [9.17, 1.75, 8.22], [4.16, 6.99, 2.68], [3.2, 0.21, 4.99], [2.72, 1.22, 7.96], [8.53, 6.6, 5.59], [9.61, 7.5, 2.81], [4.71, 3.02, 6.45], [6.62, 6.85, 3.52], [2.74, 9.09, 7.51], [0.85, 1.66, 10.02], [7.94, 0.72, 5.81], [0.07, 8.46, 6.56], [0.93, 1.84, 1.8], [3.03, 4.74, 2.86], [10.53, 10.22, 8.58], [8.85, 9.32, 4.87], [6.05, 6.23, 0.8], [7.81, 10.56, 2.72], [8.08, 3.34, 3.65], [5.55, 4.28, 3.73], [0.57, 5.5, 10.51], [5.31, 0.2, 7.99], [7.7, 3.73, 6.47], [4.57, 5.57, 8.73], [2.45, 10.22, 2.03], [5.39, 9.32, 10.18], [1.59, 7.21, 2.02], [7.36, 6.14, 9.24], [10.07, 3.03, 5.74], [0.61, 9.04, 4.02], [10.38, 10.41, 0.96], [5.5, 3.8, 1.19], [3.38, 1.05, 10.61], [5.47, 8.1, 7.98], [10.03, 5.61, 7.65], [5.04, 9.38, 2.45], [8.85, 5.69, 0.78], [6.48, 3.04, 9.34], [5.57, 1.14, 1.38], [3.53, 2.28, 2.44], [7.78, 8.64, 0.44], [2.99, 5.42, 5.76], [9.0, 3.99, 9.53], [3.19, 3.65, 10.44], [1.99, 6.54, 8.08], [10.2, 7.81, 9.75], [6.09, 9.1, 5.18], [5.85, 5.96, 6.27], [3.5, 8.01, 5.02], [9.96, 1.29, 3.71], [0.54, 6.11, 4.84], [0.82, 3.42, 7.83], [3.67, 7.19, 10.56], [0.44, 0.43, 6.08], [2.02, 9.51, 10.25], [0.18, 4.2, 2.51]], "Sn": [[5.57, 7.11, 9.8], [9.5, 3.66, 7.6], [9.57, 5.95, 9.63], [1.41, 0.3, 0.59], [10.1, 7.64, 4.84]]}}, "density": {"method": "The volume that VASP's r²SCAN+rVV10 gave after the learned potential's quench.", "known_error": "It was 4% from the measured density (root mean square) in 45 oxide glasses and dense films.", "g_per_cm3": 6.54}, "thermal_conductivity": {"method": "Calculated by the harmonic theory of Allen and Feldman, in r²SCAN+rVV10 without spin, by our plane-wave PAW DFT code. That relaxed the cell's atoms again at its volume, to 0.003 eV/Å, and found its force constants by perturbation theory, at 500 eV and Γ. They were interpolated to 4×4×4 wavevectors, with the long-ranged forces of the Born charges. A mode's diffusivity sums its couplings to the others by the heat flux, and we gave that sum's delta function a Gaussian's standard deviation of 1 meV, which is four spacings of the lower half of the modes. The modes have Bose–Einstein statistics, and the structure is frozen at every temperature. Anharmonicity, the long free paths of sound waves, any electrons' heat and a film's interfaces are left out.", "known_error": "It usually reads low, and it failed its check on films. For about 55 bulk oxide glasses at room temperature, it gave a median 0.8 of the measured value, and 0.65 to 1.1 for eight in ten. About a quarter of those were measured as diffusivities, which we multiplied by our own heat capacities. For 19 oxide and nitride films the median was 0.8 too, but that range was 0.5 to 1.6, and it predicted the changes between one laboratory's films no better than assuming none. In–Zn and In–Ga–Zn oxides read 0.45 to 0.75, and no oxide of Hf or Zr could be checked. Other temperatures are nearly unchecked, and the cold values can be much lower still, as Si₃N₄'s was at 100 K.", "cautions": ["Some of these results are doubtful; see the notes after them."], "at_300_k_w_per_m_k": 0.787, "along_x_y_and_z_at_300_k_w_per_m_k": [0.813, 0.756, 0.792], "by_temperature_w_per_m_k": {"100 K": 0.425, "150 K": 0.567, "200 K": 0.668, "250 K": 0.738, "300 K": 0.787, "400 K": 0.846, "500 K": 0.878, "600 K": 0.896}, "notes_on_the_results": {"cautions": ["In this cell, the Bragg reflections are near or over our limit for a glass, so there may be some crystalline order."]}}, "dielectric_response": {"method": "Perturbation theory in r²SCAN+rVV10 by our DFT code, on a shifted 2×2×2 mesh, with the ions' part from the harmonic modes at Γ. One soft mode can dominate that part in a cell.", "known_error": "These weren't themselves checked against measurements. In 356 oxide cells both constants were a median 2% above those of a method in VASP, whose static constant erred by about 25% against measured oxides. That one was 1.6 to 1.8 times too high for five of nine films with much La or Zr, and only 0.4 to 0.6 of the four highest measured constants, those of Nb₂O₅, SrTa₂O₆, LaLuO₃ and a bismuth borate.", "electronic_dielectric_constant": 4.25, "static_dielectric_constant": 18.0, "mean_born_charges_e": {"Ga": 3.01, "In": 3.29, "O": -2.11, "Sn": 3.98}}, "notes_on_the_results": {"remarks": ["One melt gave no relaxation. The relaxation stalled."]}, "run_times": ["r²SCAN+rVV10 relaxation, perturbation theory with a field and Allen–Feldman sums in our DFT code (100 atoms): 552 s on 16 vCPUs (AMD EPYC)."]}